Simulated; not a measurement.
{"material": "AlN with Ga on 12.5% of the cation sites and La on 12.5% of the cation sites, stress-free", "series": ["AlN with 6 X on cation sites and 6 La on cation sites, in a cell of 48 formula units, stress-free: the element X changes", "AlN with 6 Ga on cation sites and 6 X on cation sites, in a cell of 48 formula units, stress-free: the element X changes", "AlN with n Ga on cation sites and n La on cation sites, in a cell of 48 formula units, stress-free: the number n changes"], "method": "Plane-wave PAW DFT in our DFT code, with static nuclei, in a neutral periodic cell of 48 formula units, Al36Ga6La6N48. Structures were searched with the learned potential PET-MAD, which also proposed the steps, and relaxed on r²SCAN+rVV10's forces at the k-point (¼, ¼, ¼). Values in r²SCAN, PBEsol and LDA are each relaxed again in that functional, on its own lattice, and HSE06's are single points on the r²SCAN+rVV10 structures. Energies, gaps and charges are taken on four k-points that include Γ, after a search for lower electronic states, which also tries spin in the main method, and in the others if the gap is narrow. A gap is between the last filled and the first empty level there, a defect's included. The smooth cutoff is centred at 570 eV, or 510 eV in HSE06. The cell's size and c/a are free, and it keeps its hexagonal or cubic shape. The cations are in one fixed quasi-random arrangement. Coordinations are Hoppe's effective ones, with their weighted bond lengths. The layered structure is the wurtzite's own cell, relaxed with each column's mean buckling held at zero, so it needn't be a minimum. Rock salt and zinc blende have a quasi-random arrangement of their own. Two cells' levels are lined up by the mean electrostatic potential at their N atoms. There is no vibrational, surface or interface energy.", "known_errors": ["The checks against measurements give mean differences, for r²SCAN+rVV10 unless another method is named. Our marks were set beforehand. A value's is in brackets, and changes between compositions or stresses have to be within 50% of their size, with 80% going the right way.", "The lattice constant a, against AlScN and GaScN films: 0.8% off on 13 values (mark 1%); the changes are 31% off; 9 of 9 go the right way. This met our marks.", "The ratio c/a, against AlScN, AlBN, GaScN and ZnMgO films: 0.9% off on 20 values (mark 1.5%); the changes are 33% off; 12 of 12 go the right way. This met our marks.", "The HSE06 gap, against AlScN, AlBN, AlYN and ZnMgO films: 12% off on 13 values (mark 10%); the changes are 39% off; 7 of 8 go the right way. This missed our marks.", "The dopant's share past which rock salt is lower than wurtzite, against where it first appears in films: 33% off on 4 values (mark 25%). This missed our marks. It's 49% against 35 to 40% in AlScN, 37% against 58% in ZnMgO, and 19% against 30% in AlCrN.", "Other dopants weren't checked, nor the effects of vacancies or strain.", "VASP's r²SCAN+rVV10 differs by 1% on 7 energies (of 339 meV per formula unit on average).", "In undoped crystals, on 33 energies (of 350 meV per formula unit on average), the differences from the RPA are 3% for r²SCAN+rVV10, 5% for r²SCAN, 9% for PBEsol, 6% for LDA and 4% for HSE06.", "A doped cell's stress-free phases are searched twice, the second time harder. So a lower form may remain.", "Another quasi-random arrangement of the dopants changed 36 energies between phases by 5% on average, and 27 meV per formula unit at most."], "doubts": ["Some of these results are doubtful; see the notes after them."], "energy_over_the_wurtzite_phase_meV_per_formula_unit": {"layered hexagonal (held flat)": {"r²SCAN+rVV10": 309.3, "r²SCAN": 314.8, "PBEsol": 264.9, "LDA": 271.5, "HSE06": 304.0, "methods_agree_on_the_sign": "yes"}, "rock salt": {"r²SCAN+rVV10": 494.2, "PBEsol": 405.5, "LDA": 408.0, "HSE06": 498.5, "methods_agree_on_the_sign": "yes among these, but there is no value in r²SCAN"}, "zinc blende": {"r²SCAN+rVV10": 28.5, "r²SCAN": 28.7, "PBEsol": 28.6, "LDA": 28.2, "HSE06": 33.2, "methods_agree_on_the_sign": "yes"}}, "lowest_of_these": {"r²SCAN+rVV10": "wurtzite", "r²SCAN": "wurtzite", "PBEsol": "wurtzite", "LDA": "wurtzite", "HSE06": "wurtzite"}, "changes": {"from": "AlN, stress-free", "the layered hexagonal (held flat) phase's energy over the wurtzite phase's, in meV per formula unit": {"r²SCAN+rVV10": 91.9, "r²SCAN": 87.4, "PBEsol": 80.2, "LDA": 90.3, "HSE06": 88.1, "methods_agree_on_the_sign": "yes"}, "the rock salt phase's energy over the wurtzite phase's, in meV per formula unit": {"r²SCAN+rVV10": 193.3, "PBEsol": 196.8, "LDA": 214.0, "HSE06": 208.1, "methods_agree_on_the_sign": "yes among these, but there is no value in r²SCAN"}, "the zinc blende phase's energy over the wurtzite phase's, in meV per formula unit": {"r²SCAN+rVV10": -19.4, "r²SCAN": -19.6, "PBEsol": -15.9, "LDA": -16.9, "HSE06": -19.1, "methods_agree_on_the_sign": "yes"}, "the wurtzite phase's gap, in eV": {"r²SCAN+rVV10": -2.1, "r²SCAN": -2.1, "PBEsol": -1.86, "LDA": -2.06, "HSE06": -2.02, "methods_agree_on_the_sign": "yes"}, "the wurtzite phase's last filled and first empty levels, in eV": {"HSE06": [0.81, -1.21]}}, "phases": {"wurtzite": {"search": "PET-MAD relaxed 51 starts, of which 51 kept this phase, and r²SCAN+rVV10 refined 2.", "r²SCAN+rVV10": {"a_A": 3.217, "c_A": 5.162, "c_over_a": 1.605, "mean_u": 0.3816, "least_and_most_buckling_of_a_column_A": [0.39, 0.73], "volume_per_cation_site_A3": 23.13, "by_element": {"Al": {"coordination": 4.0, "bond_A": 1.909, "bader_charge_e": 2.49}, "La": {"coordination": 3.9, "bond_A": 2.313, "bader_charge_e": 1.79}, "Ga": {"coordination": 3.9, "bond_A": 1.975, "bader_charge_e": 1.62}, "N": {"coordination": 3.6, "bond_A": 1.922, "bader_charge_e": -2.29}}}, "r²SCAN": {"a_A": 3.222, "c_A": 5.171}, "PBEsol": {"a_A": 3.222, "c_A": 5.163}, "LDA": {"a_A": 3.196, "c_A": 5.123}, "gap_eV": {"r²SCAN+rVV10": 2.79, "r²SCAN": 2.8, "PBEsol": 2.25, "LDA": 2.36, "HSE06": 3.61}}, "layered hexagonal (held flat)": {"r²SCAN+rVV10": {"a_A": 3.398, "c_A": 4.508, "c_over_a": 1.327, "mean_u": 0.5, "least_and_most_buckling_of_a_column_A": [0.0, 0.0], "volume_per_cation_site_A3": 22.54, "by_element": {"Al": {"coordination": 4.0, "bond_A": 1.933, "bader_charge_e": 2.5}, "La": {"coordination": 4.6, "bond_A": 2.337, "bader_charge_e": 1.79}, "Ga": {"coordination": 4.2, "bond_A": 2.012, "bader_charge_e": 1.65}, "N": {"coordination": 3.7, "bond_A": 1.945, "bader_charge_e": -2.31}}}, "r²SCAN": {"a_A": 3.4, "c_A": 4.533}, "PBEsol": {"a_A": 3.416, "c_A": 4.458}, "LDA": {"a_A": 3.39, "c_A": 4.417}, "gap_eV": {"r²SCAN+rVV10": 2.21, "r²SCAN": 2.24, "PBEsol": 1.9, "LDA": 1.9, "HSE06": 2.86}, "last_filled_and_first_empty_levels'_shifts_from_the_wurtzite_phase_eV": {"HSE06": [0.63, -0.13]}}, "rock salt": {"search": "PET-MAD relaxed 59 starts, of which 56 kept this phase, and r²SCAN+rVV10 refined 5.", "r²SCAN+rVV10": {"a_A": 4.346, "volume_per_cation_site_A3": 20.52, "by_element": {"Al": {"coordination": 4.7, "bond_A": 1.988, "bader_charge_e": 2.5}, "La": {"coordination": 5.8, "bond_A": 2.459, "bader_charge_e": 1.85}, "Ga": {"coordination": 4.6, "bond_A": 2.051, "bader_charge_e": 1.64}, "N": {"coordination": 4.3, "bond_A": 2.004, "bader_charge_e": -2.31}}}, "PBEsol": {"a_A": 4.32}, "LDA": {"a_A": 4.284}, "gap_eV": {"r²SCAN+rVV10": 2.41, "PBEsol": 2.12, "LDA": 2.08, "HSE06": 3.09}, "last_filled_and_first_empty_levels'_shifts_from_the_wurtzite_phase_eV": {"HSE06": [0.17, -0.35]}}, "zinc blende": {"search": "PET-MAD relaxed 51 starts, of which 51 kept this phase, and r²SCAN+rVV10 refined 2.", "r²SCAN+rVV10": {"a_A": 4.524, "volume_per_cation_site_A3": 23.15, "by_element": {"Al": {"coordination": 4.0, "bond_A": 1.909, "bader_charge_e": 2.48}, "La": {"coordination": 4.0, "bond_A": 2.326, "bader_charge_e": 1.8}, "Ga": {"coordination": 4.0, "bond_A": 1.967, "bader_charge_e": 1.59}, "N": {"coordination": 3.6, "bond_A": 1.921, "bader_charge_e": -2.29}}}, "r²SCAN": {"a_A": 4.532}, "PBEsol": {"a_A": 4.53}, "LDA": {"a_A": 4.493}, "gap_eV": {"r²SCAN+rVV10": 2.8, "r²SCAN": 2.82, "PBEsol": 2.22, "LDA": 2.33, "HSE06": 3.62}, "last_filled_and_first_empty_levels'_shifts_from_the_wurtzite_phase_eV": {"HSE06": [-0.06, -0.06]}}}, "r²SCAN+rVV10_structure_of_the_wurtzite_phase": {"cell_A": [[9.65, 0.0, 0.0], [0.0, 11.143, 0.0], [0.0, 0.0, 10.324]], "fractional_positions": {"Al": "0.9995 0.0108 0.9948; 0.1594 0.2482 0.9974; 0.9976 0.1572 0.2456; 0.1659 0.4051 0.2336; 0.9923 0.0029 0.5009; 0.1498 0.2465 0.4935; 0.9996 0.1678 0.7485; 0.1595 0.4130 0.7593; 0.9987 0.4982 0.9904; 0.0082 0.6751 0.2620; 0.1661 0.9306 0.2646; 0.9915 0.4963 0.5078; 0.1617 0.7634 0.5064; 0.9924 0.6641 0.7426; 0.1629 0.9274 0.7438; 0.3262 0.1681 0.2612; 0.5048 0.3971 0.2544; 0.5100 0.2439 0.4864; 0.3355 0.4906 0.9889; 0.5009 0.7594 0.9868; 0.4973 0.9300 0.2479; 0.5004 0.7621 0.5214; 0.5012 0.9242 0.7504; 0.8392 0.2396 0.9892; 0.6755 0.1498 0.2631; 0.6723 0.9946 0.4990; 0.8337 0.2481 0.5104; 0.6748 0.1596 0.7390; 0.8357 0.4147 0.7502; 0.6637 0.5053 0.9856; 0.8327 0.7486 0.9876; 0.8471 0.9175 0.2440; 0.6710 0.5009 0.5196; 0.8317 0.7511 0.5117; 0.6684 0.6720 0.7517; 0.8356 0.9188 0.7487", "La": "0.1433 0.7579 0.0059; 0.5136 0.2460 0.0101; 0.3390 0.6542 0.2480; 0.3232 0.4914 0.5052; 0.8436 0.4103 0.2479; 0.6702 0.6766 0.2478", "Ga": "0.3281 0.0082 0.9976; 0.3340 0.0044 0.5019; 0.3289 0.1697 0.7410; 0.5042 0.4151 0.7493; 0.3318 0.6710 0.7585; 0.6771 0.9925 0.9981", "N": "0.0064 0.0002 0.1847; 0.1573 0.2408 0.1853; 0.9895 0.1631 0.4349; 0.1233 0.4017 0.4151; 0.9949 0.0054 0.6857; 0.1582 0.2556 0.6807; 0.0019 0.1701 0.9332; 0.1609 0.4118 0.9410; 0.0396 0.5270 0.1705; 0.1568 0.7712 0.2358; 0.9936 0.6636 0.4497; 0.1584 0.9287 0.4498; 0.0039 0.4981 0.6911; 0.1558 0.7575 0.7005; 0.9660 0.6466 0.9177; 0.1610 0.9466 0.9234; 0.3293 0.0088 0.1967; 0.5065 0.2296 0.2393; 0.3247 0.1762 0.4457; 0.5330 0.4089 0.4351; 0.3347 0.9989 0.6894; 0.5071 0.2464 0.6823; 0.3117 0.1695 0.9286; 0.5039 0.4337 0.9280; 0.3407 0.4484 0.1748; 0.4941 0.7849 0.1640; 0.3332 0.6962 0.4750; 0.5059 0.9200 0.4374; 0.3244 0.4974 0.7224; 0.5030 0.7583 0.7057; 0.3487 0.6584 0.9514; 0.4988 0.9252 0.9333; 0.6735 0.9925 0.1940; 0.8297 0.2166 0.1745; 0.6789 0.1583 0.4483; 0.8285 0.4155 0.4750; 0.6693 0.9950 0.6841; 0.8365 0.2495 0.6927; 0.6988 0.1472 0.9173; 0.8314 0.4092 0.9446; 0.6386 0.4844 0.1646; 0.8705 0.7613 0.1697; 0.6617 0.6687 0.4784; 0.8355 0.9104 0.4354; 0.6729 0.5048 0.7025; 0.8333 0.7551 0.6931; 0.6659 0.6741 0.9421; 0.8467 0.9120 0.9345"}}, "notes_on_the_results": {"doubts": ["In r²SCAN, the rock salt phase distorted past our own limit of 0.40 Å rms. It ended 0.43 Å rms from that lattice's sites."]}, "run_times": ["one phase's search with PET-MAD, and its r²SCAN+rVV10 relaxations in our DFT code, 6 runs (96 atoms): 125 to 462 s each on 8 vCPUs (AMD EPYC 9755, Intel Xeon).", "one route's r²SCAN+rVV10 relaxations and elastic bands in our DFT code, with starts and steps from PET-MAD (96 atoms): 780 s on 8 vCPUs (AMD EPYC 9755).", "r²SCAN+rVV10 single points in our DFT code, with a search for lower electronic states and Bader charges (96 atoms): 514 s on 8 vCPUs (AMD EPYC 9755).", "the phases, bands and saddle relaxed again in r²SCAN, in our DFT code, with steps from PET-MAD (96 atoms): 820 s on 8 vCPUs (AMD EPYC 9755).", "r²SCAN single points in our DFT code, with a search for lower electronic states (96 atoms): 118 s on 8 vCPUs (AMD EPYC 9755).", "the phases, bands and saddle relaxed again in PBEsol, in our DFT code, with steps from PET-MAD (96 atoms): 503 s on 8 vCPUs (AMD EPYC 9755).", "PBEsol single points in our DFT code, with a search for lower electronic states (96 atoms): 72 s on 8 vCPUs (AMD EPYC 9755).", "the phases, bands and saddle relaxed again in LDA, in our DFT code, with steps from PET-MAD (96 atoms): 539 s on 8 vCPUs (AMD EPYC 9755).", "LDA single points in our DFT code, with a search for lower electronic states (96 atoms): 95 s on 8 vCPUs (AMD EPYC 9755).", "HSE06 single points in our DFT code, with a search for lower electronic states (96 atoms): 37 s on one H100."]}